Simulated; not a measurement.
{"formula": "Ca3ScAl8", "space_group": "P3m1", "property": "optical response and colour of a metal", "method": {"name": "r²SCAN", "program": "dft", "known_error": "In our tests on 21 metals, its reflectance near 633 nm missed the measured one by 4 percentage points in the median, but by 19 to 28 in copper, TiN and AuAl₂, and in an earlier test by 38 in VN."}, "notes": ["The spectrum is that of independent particles, without local fields or spin–orbit coupling. The free electrons' damping isn't calculated, but taken as 0.1 eV. The transitions between bands are smeared by 0.1 eV, and their lifetimes, which would smooth peaks and dips, are left out.", "A reflectance is a flat surface's at normal incidence, and the colour is that of its mirror reflection in daylight. They and ε are means over polarisations. The film is free-standing and has that mean ε, and the sunlight is AM1.5G. The sphere is far smaller than the wavelength, and a value for a range is a mean over photon energy. The dip is the lowest clear local minimum from 390 to 750 nm, and its place is only rough.", "The lowest plasmon is taken as the first energy at which ε₁ rises through zero with an ε₂ under 2, or under 5 if that zero is sharp. The strongest peak of energy loss can lie far higher. Over 8 eV ε₁ often grazes zero, so the plasmon can be many eV wide, and another zero could have counted. Its energy hasn't been tested against measurement."], "caution": "The crystal's structure or ground state is in some doubt; see the notes after the results.", "values": {"unscreened_plasma_energy_of_free_electrons_eV": 4.18, "least_unscreened_plasma_energy_over_polarisations_eV": 4.08, "polarisation_of_plasmon_and_onset": "none, as they are those of the mean ε", "lowest_plasmon_eV": 13.59, "interband_onset_eV": null, "reflectance_percent": {"450 nm": 58, "550 nm": 58, "633 nm": 56, "650 nm": 56}, "permittivity_at_633_nm": {"ε1": -0.79, "ε2": 20}, "dip_in_reflectance": {"wavelength_nm": 650, "reflectance_percent": 56}, "interband_ε2": {"0.5 eV": 107, "0.75 eV": 56, "1 eV": 32, "1.25 eV": 22, "1.5 eV": 18, "2 eV": 21, "3 eV": 16, "5 eV": 5.8}, "plasmonic_quality_−ε1/ε2_at_633_nm": 0.04, "colour_CIELAB": {"L*": 81, "a*": -2, "b*": -1, "C*": 2}, "sunlight_absorbed_by_an_opaque_piece_percent": 35, "daylight_through_a_10_nm_film_percent": 20, "width_of_hyperbolic_range_eV": 0.0, "absorption_of_a_small_sphere_in_water_um2_per_um3": {"400 to 700 nm": 14, "700 to 1350 nm": 5.5}, "mean_interband_ε2_from_800_to_2500_nm": 41}, "structure": {"cell": {"a": 5.552, "c": 9.149}, "sites": [["Ca", "1a", 0, 0, 0], ["Ca", "1a", 0, 0, 0.3681], ["Ca", "1b", "1/3", "2/3", 0.5027], ["Sc", "1b", "1/3", "2/3", 0.8662], ["Al", "1c", "2/3", "1/3", 0.4368], ["Al", "1c", "2/3", "1/3", 0.9351], ["Al", "3d", 0.4965, 0.5035, 0.1788], ["Al", "3d", 0.8356, 0.1644, 0.6921]], "relaxed_in": "r²SCAN", "starting_structure": "a calculated one from the Alexandria database"}, "ground_state": {"method": "r²SCAN", "program": "dft", "energy_above_hull_meV_per_atom": 42, "magnetic_order": "none"}, "notes_on_the_results": {"notes": ["The free electrons' plasma energy is 4.18 eV (4.1 across c and 4.4 along c). With the transitions between bands, the lowest plasmon lies at 13.59 eV, where the mean ε₁ rises through zero and ε₂, with the free electrons' part, is 0.10.", "The mean ε₂ of the transitions between bands is already over 1 at 0.3 eV, the lowest energy that is looked at, so no onset is given. A clear window, in which it stays under 1 just above the plasmon, is looked for only where the plasmon lies under 5 eV.", "At 633 nm, by axis, ε is 2.1 + 23i across c and −6.5 + 16i along c. Depending on the polarisation, it reflects 54% across c and 59% along c, a contrast of 5 points.", "The absorption of a small sphere of it in water has no strong, clear peak between 0.5 and 5 eV, but rises to 80 μm² per μm³ by 5 eV. The sphere's plasmon needs ε₁ near −3.5 and a small ε₂.", "From 1.67 eV to 2.09 eV, ε₁ is negative for one polarisation and positive for another. But to count as hyperbolic it has to be larger in size than ε₂ in both, and no such range is 0.05 eV wide. Within that stretch it comes nearest at 1.92 eV, where ε is 2.2 + 22i across c and −7.1 + 16i along c.", "The remaining notes are on the crystal's structure and ground state.", "Another structure of this formula, one from Alexandria in space group R3m, lies 15 meV per atom below the crystal."]}, "run_times": {"this_property": ["r²SCAN single point with independent-particle optics (12 atoms, 288 k-points, 125 bands, k·p interpolation between the k-points): 1.8 min on 4 vCPUs (AMD EPYC)."]}}